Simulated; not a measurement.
{"formula": "KSbSe2", "space_group": "P-1", "property": "spin–orbit splittings at the band edges", "method": {"name": "r²SCAN with spin–orbit coupling", "program": "dft", "known_error": "In our tests on 11 semiconductors with no atom heavier than tellurium, r²SCAN's split-off energies were typically 5% under the measured ones (in Carrier and Wei, arXiv:cond-mat/0403409), while its gaps are usually too narrow, and its spin splittings have had only one test against measurement (Sakano et al., arXiv:1205.3005)."}, "notes": ["The bands, and so the gap, were made self-consistent with spin–orbit coupling, with no atom moved.", "The crystal has an inversion, which with time reversal keeps every level twofold, so no band's spins are split.", "Coordinates of k are in the reciprocal axes of the conventional cell.", "The remaining notes are on the crystal's structure and ground state.", "The gap in r²SCAN+rVV10 is typically 20 to 30% too narrow, by our tests."], "values": {"r²SCAN_gap_without_the_coupling_eV": 1.68, "r²SCAN_gap_with_the_coupling_eV": 1.63, "valence_top_at": "near k = (0, 0.5, −0.17)", "conduction_bottom_at": "near k = (−0.48, 0.17, 0.29)", "valence_spin_splitting_meV": 0, "valence_spin_splitting_coefficient_α_eV_Å": 0, "conduction_spin_splitting_meV": 0, "conduction_spin_splitting_coefficient_α_eV_Å": 0}, "structure": {"cell": {"a": 6.435, "b": 6.435, "c": 12.427, "alpha": 99.34, "beta": 99.13, "gamma": 103.32}, "sites": [["K", "2i", 0.063, 0.3236, 0.1538], ["K", "2i", 0.4125, 0.7244, 0.5868], ["Sb", "2i", 0.0772, 0.1989, 0.65], ["Sb", "2i", 0.4897, 0.7742, 0.087], ["Se", "2i", 0.0681, 0.216, 0.4066], ["Se", "2i", 0.1009, 0.2142, 0.8796], ["Se", "2i", 0.4757, 0.8155, 0.8628], ["Se", "2i", 0.493, 0.2524, 0.6753]], "relaxed_in": "r²SCAN+rVV10", "starting_structure": "a measured one from the Crystallography Open Database"}, "ground_state": {"method": "r²SCAN+rVV10", "program": "dft", "energy_above_hull_meV_per_atom": 0, "magnetic_order": "none"}, "notes_on_the_results": {"notes": ["Without the coupling, neither edge is a threefold level that lies clear of the other bands, so no split-off energy is given."]}, "run_times": {"this_property": ["r²SCAN single point, 2 runs (16 atoms): 10 s (24 k-points) and 1.7 min (100 k-points) on 4 vCPUs (Intel Xeon).", "r²SCAN single point with band energies, 2 runs (16 atoms, 24 k-points): 18 s (bands at 90 k-points) and 21 s (bands at 108 k-points) on 16 vCPUs (Intel Xeon).", "r²SCAN single point with band energies (16 atoms, 24 k-points, bands at 45 k-points): 48 s on 4 vCPUs (Intel Xeon Platinum 8488C).", "r²SCAN+SOC single point with band energies (16 atoms, 24 k-points, with a search for the band edges over many further k-points): 82 s on 16 vCPUs (AMD EPYC).", "Together these used 43 vCPU-minutes."]}}